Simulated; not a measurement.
{"formula": "AgSi2BO6", "space_group": "C2/c", "property": "relaxed structure and formation energy", "method": {"name": "r²SCAN", "program": "dft", "known_error": "On oxides and halides in our tests, it missed measured formation enthalpies by 0.07 eV per atom and volumes by 1% on average. Its competing phases and elements may have used any of our builds. Put on one zero, their energies agreed within 0.13 meV per atom in nine of ten, but about one magnetic run in fifty ended in another state."}, "notes": ["A learned potential took the relaxation's first steps, and DFT finished it. No distortion of lower symmetry was looked for, except any that an order of spins or orbitals brings, so the crystal may be unstable against one.", "The hull is built from a list of measured and predicted phases of these elements, in the same method. Most of those were relaxed by a learned potential and then loosely by DFT, which in a few left the potential's cell as it was.", "In our tests the cohesive energies of 22 transition metals missed by 0.4 eV per atom on average, and a compound carries its elements' errors in proportion.", "A label such as O1 counts that element's sites, in the structure's order.", "Our list of phases has no other structure of this formula, so none was compared.", "r²SCAN puts Cu's and Ag's filled d levels too high, so such a compound's gap is typically 0.8 to 1.5 eV too narrow, and can close."], "values": {"formation_energy_eV_per_atom": -2.45, "energy_above_hull_meV_per_atom": 37, "cohesive_energy_eV_per_atom": 5.99, "band_gap_eV": 3.24, "gap_is_direct": false, "least_direct_gap_eV": 3.49, "density_g_per_cm3": 3.83, "volume_Å3_per_atom": 11.74, "magnetic_order": "none", "dimensions_of_bonding": 3, "is_polar": false, "nearest_neighbours_Å": {"B–O": 1.45, "Si–O": 1.61, "Ag–O": 2.21}, "neighbours": {"Ag": "6 O (2 at 2.21, 2 at 2.54 and 2 at 2.86 Å, the nearest two 177° apart) [2 more O at 3.15 Å]", "Si": "4 O (1 at 1.61, 2 at 1.62 and 1 at 1.63 Å) [SiO₄ tetrahedron, angles 104 to 113°]", "B": "4 O (2 at 1.45 and 2 at 1.49 Å)", "O1": "1 B at 1.45 Å, 1 Si at 1.61 Å (B–O–Si 135°) and 1 Ag at 2.54 Å", "O2": "1 B at 1.49 Å, 1 Si at 1.63 Å (B–O–Si 138°) and 2 Ag at 2.21 and 2.86 Å", "O3": "2 Si at 1.62 Å (163° apart)"}, "shortest_distances_of_other_pairs_Å": {"Ag–B": 2.87, "Si–Si": 3.21, "Ag–Si": 3.31, "Ag–Ag": 3.71}, "lowest_mixture_of_other_formulas": [{"formula": "SiO2", "space_group": "P3_221", "share_of_atoms": 0.57, "formation_energy_eV_per_atom": -3.021, "structure_is_from": "the Materials Project"}, {"formula": "Ag3B5O9", "space_group": "P2_12_12_1", "share_of_atoms": 0.34, "formation_energy_eV_per_atom": -1.956, "structure_is_from": "the Materials Project"}, {"formula": "Ag4SiO4", "space_group": "P4_2/n", "share_of_atoms": 0.09, "formation_energy_eV_per_atom": -1.114, "structure_is_from": "the Materials Project"}], "energy_above_that_mixture_meV_per_atom": 37}, "structure": {"cell": {"a": 9.721, "b": 10.216, "c": 5.421, "beta": 119.3}, "sites": [["Ag", "4e", 0, 0.1242, 0.25], ["Si", "8f", 0.204, 0.4157, 0.1004], ["B", "4e", 0, 0.7824, 0.25], ["O", "8f", 0.0841, 0.2939, 0.0065], ["O", "8f", 0.1122, 0.1304, 0.7161], ["O", "8f", 0.1766, 0.4944, 0.8195]], "relaxed_in": "r²SCAN", "before_relaxation": {"source": "a calculated one from the Alexandria database", "space_group": "C2/c", "cell": {"a": 9.907, "b": 10.399, "c": 5.475, "beta": 119.4}, "sites": [["Ag", "4e", 0, 0.1314, 0.25], ["Si", "8f", 0.2116, 0.4156, 0.1061], ["B", "4e", 0, 0.7748, 0.25], ["O", "8f", 0.085, 0.3005, 0.0054], ["O", "8f", 0.1096, 0.1388, 0.711], ["O", "8f", 0.1896, 0.4947, 0.8302]]}}, "notes_on_the_results": {"notes": ["Through its 6 O, Ag shares edges with 2 Ag and 3 B, and corners with 6 Si. Through its 4 O, Si shares corners with 3 Ag, 2 Si (Si–O–Si 163°) and 2 B. Through its 4 O, B shares edges with 3 Ag, and corners with 4 Si.", "The formation energy is relative to fcc Ag, diamond Si, α-rhombohedral B and O₂ molecules.", "No moments survive from a start with parallel spins.", "The band gap is indirect, from the zone-boundary point k = (0, 1, 0) to Γ. The least direct gap lies at Γ. Here k is in the reciprocal axes of the conventional cell."]}, "run_times": {"relaxation_and_ground_state": ["The learned potential PET-MAD, first guess at the structure, which DFT may not use (20 atoms): 12 s on 4 vCPUs (Intel Xeon).", "r²SCAN single point (20 atoms, 45 k-points, spin-polarised): 18 s on 4 vCPUs (AMD EPYC).", "r²SCAN single point (20 atoms, 168 k-points): 10 s on 16 vCPUs (AMD EPYC).", "r²SCAN relaxation (20 atoms, 45 k-points, 6 steps): 13 s on 16 vCPUs (AMD EPYC).", "r²SCAN single point with band energies (20 atoms, 45 k-points, bands at 108 k-points): 9 s on 16 vCPUs (AMD EPYC).", "r²SCAN single point with band energies, 2 runs (20 atoms, 45 k-points): 11 s (bands at 20 k-points) and 12 s (bands at 17 k-points) on 4 vCPUs (AMD EPYC).", "Together these used 12 vCPU-minutes."]}}